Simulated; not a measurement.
{"formula": "ZrC", "space_group": "Fm-3m", "property": "the elastic constants, and the bulk, shear and Young's moduli, in a hybrid", "method": {"name": "small strains in a hybrid, starting from the crystal as relaxed in B3LYP", "program": "dft", "run_in": "B3LYP", "as_run": ["The DFT code strained the relaxed crystal in B3LYP. Its stresses are corrected for a coarse k-mesh by runs of r²SCAN. r²SCAN has next to no gap there, so that correction is rough. With unscreened exchange a metal's shear constants may be further off."], "in_general": "The crystal is strained slightly along each independent direction, in the hybrid that relaxed it and its own magnetic order. Each cell's atoms are relaxed on a coarse k-mesh, and r²SCAN's change of stress on a fine one corrects for that, except in a magnetic or correlated insulator, or where a strain nearly closes r²SCAN's gap. The moduli are Hill's means at 0 K. The DFT code relaxes the crystal and each strained cell's atoms, and gives the stresses. Our own scripts combine them and fit the constants."}, "caution": "Some of these results are doubtful; see the notes after them.", "values": {"bulk_modulus_in_GPa": 224, "shear_modulus_in_GPa": 171, "Young's_modulus_in_GPa": 409}, "structure": {"cell": {"a": 4.735}, "sites": [["Zr", "4a", 0, 0, 0], ["C", "4b", 0.5, 0.5, 0.5]], "relaxed_in": "B3LYP", "starting_structure": "a measured one from the Crystallography Open Database"}, "notes_on_the_results": {"notes": ["The DFT code strained the relaxed crystal in B3LYP. Its stresses are corrected for a coarse k-mesh by runs of r²SCAN. r²SCAN has next to no gap there, so that correction is rough. With unscreened exchange a metal's shear constants may be further off.", "Elastic constants in GPa (atoms relaxed under strains of about 2%): C₁₁ = 451, C₁₂ = 110, C₄₄ = 172.", "A polycrystal, by Hill's mean: bulk modulus 224 GPa, shear modulus 171 GPa, Young's modulus 409 GPa, Poisson's ratio 0.20.", "With 2,744 k-points on the coarse mesh in place of 1,728, the bulk and shear moduli are 224 and 171 GPa, and single strains' stiffnesses move by up to 1%.", "Held at the hybrid's lattice and not its own, and with its atoms relaxed, r²SCAN gives a bulk modulus of 217 GPa and a shear modulus of 166 GPa."], "on_the_method": {"caveats": ["With 2,744 k-points on the coarse mesh in place of 1,728, the bulk and shear moduli are 224 and 171 GPa, and single strains' stiffnesses move by up to 1%."]}}, "run_times": {"this_calculation": ["r²SCAN relaxation in a fixed cell for the elastic constants (2 atoms, 24×24×24 k-mesh, 1 step): 4 s on 4 vCPUs (AMD EPYC).", "r²SCAN relaxation in a fixed cell for the elastic constants, 2 runs (2 atoms, 24×24×24 k-mesh, 1 step): 7 to 8 s each on 16 vCPUs (AMD EPYC).", "B3LYP relaxation in a fixed cell for the elastic constants, 2 runs (2 atoms, 12×12×12 k-mesh, 1 step): 43 s each on 16 vCPUs (AMD EPYC).", "r²SCAN single point for the elastic constants, 6 runs (2 atoms): from 2 s (12×12×12 k-mesh) to 9 s (24×24×24 k-mesh) on 4 vCPUs (AMD EPYC), summing to 34 s.", "B3LYP single point for the elastic constants, 2 runs (2 atoms, 14×14×14 k-mesh): 2.9 min each on 16 vCPUs (Intel Xeon).", "Together these used 2.0 vCPU-hours."]}}